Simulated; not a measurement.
{"formula": "Li3V2O2(PO4)2", "space_group": "P-1", "property": "electric field gradients and quadrupole couplings", "method": {"name": "r²SCAN+U (U = 1 eV on V)", "program": "dft", "known_error": "In our tests on 74 crystals, none a known magnet or with a U, 83 quadrupole couplings lay typically 10% from the measured ones, but small ones can be far off, and in four salts with nearly degenerate d orbitals Fe's Mössbauer splittings were mostly 1.6 to 3 times too large."}, "notes": ["The gradients are for atoms at rest. Vzz is the tensor's principal value of largest size. A coupling is the size of eQVzz/h, for the isotope's tabulated quadrupole moment Q (Stone, IAEA, INDC(NDS)-0833, 2021). A site's number counts its element's sites in the structure's order.", "The gradients are those of the magnetic state, whose order, uneven filling of the orbitals or slight distortion can give a site a gradient or an asymmetry that the structure's symmetry forbids. Where it makes a site's atoms differ, the largest is given. An NQR line leaves out the hyperfine field of that order, which would split it.", "The remaining notes are on the crystal's structure and ground state.", "In our tests on oxides, the gap in r²SCAN with a U missed measured ones by 0.5 eV on average, and was about as often too wide as too narrow.", "r²SCAN+U can choose the wrong magnetic order, or give one to a crystal that really has none."], "caution": "Some of these results are doubtful; see the notes after them.", "values": {"sites": {"Li1": {"Vzz_1e21_V_per_m2": -0.2, "asymmetry": 0.31, "isotope": "7Li", "quadrupole_coupling_size_MHz": 0.197, "highest_NQR_line_MHz": 0.1}, "Li2": {"Vzz_1e21_V_per_m2": -0.155, "asymmetry": 0.97, "isotope": "7Li", "quadrupole_coupling_size_MHz": 0.15, "highest_NQR_line_MHz": 0.086}, "V1": {"Vzz_1e21_V_per_m2": -7.34, "asymmetry": 0.87, "Vzz_axis": "at 52° to its shortest bond (to O)", "isotope": "51V", "quadrupole_coupling_size_MHz": 9.23, "highest_NQR_line_MHz": 1.82}, "V2": {"Vzz_1e21_V_per_m2": -6.9, "asymmetry": 0.2, "Vzz_axis": "towards a neighbouring O", "isotope": "51V", "quadrupole_coupling_size_MHz": 8.67, "highest_NQR_line_MHz": 1.85}, "P": {"Vzz_1e21_V_per_m2": -0.77, "asymmetry": 0.77}, "O1": {"Vzz_1e21_V_per_m2": 10.2, "asymmetry": 0.07, "isotope": "17O", "quadrupole_coupling_size_MHz": 6.33, "highest_NQR_line_MHz": 1.9}, "O2": {"Vzz_1e21_V_per_m2": 9.22, "asymmetry": 0.42, "isotope": "17O", "quadrupole_coupling_size_MHz": 5.71, "highest_NQR_line_MHz": 1.66}, "O3": {"Vzz_1e21_V_per_m2": 9.43, "asymmetry": 0.18, "isotope": "17O", "quadrupole_coupling_size_MHz": 5.84, "highest_NQR_line_MHz": 1.74}, "O4": {"Vzz_1e21_V_per_m2": 9.47, "asymmetry": 0.37, "isotope": "17O", "quadrupole_coupling_size_MHz": 5.86, "highest_NQR_line_MHz": 1.71}, "O5": {"Vzz_1e21_V_per_m2": 1.54, "asymmetry": 0.39, "isotope": "17O", "quadrupole_coupling_size_MHz": 0.951, "highest_NQR_line_MHz": 0.277}}}, "structure": {"cell": {"a": 5.207, "b": 5.24, "c": 6.958, "alpha": 106.31, "beta": 107.78, "gamma": 96.33}, "sites": [["Li", "1a", 0, 0, 0], ["Li", "2i", 0.2784, 0.4057, 0.3293], ["V", "1d", 0.5, 0, 0], ["V", "1f", 0.5, 0, 0.5], ["P", "2i", 0.1614, 0.3752, 0.7435], ["O", "2i", 0.1363, 0.7423, 0.4123], ["O", "2i", 0.172, 0.6822, 0.843], ["O", "2i", 0.2339, 0.2411, 0.9164], ["O", "2i", 0.3652, 0.3418, 0.62], ["O", "2i", 0.3877, 0.0555, 0.2462]], "relaxed_in": "r²SCAN+U (U = 1 eV on V)", "starting_structure": "a calculated one from the Open Quantum Materials Database"}, "ground_state": {"method": "r²SCAN+U", "program": "dft", "energy_above_hull_meV_per_atom": 24, "magnetic_order": "ferromagnetic", "kind_of_order_is_decided_in_this_method": false}, "notes_on_the_results": {"notes": ["By Löwdin's projections, V1's d orbitals hold 3.22 electrons, and dxy + dx²−y² − (dxz + dyz)/2 − dz² is −0.48, with z along the axis of Vzz; V2's d orbitals hold 3.14 electrons, and dxy + dx²−y² − (dxz + dyz)/2 − dz² is +0.34, with z along the axis of Vzz. These counts move charge from anions to cations, so they compare only between sites with like neighbours, and to about 0.03 electron. A positive imbalance makes Vzz more positive, but uneven p orbitals, which aren't counted, often outweigh it.", "Where the asymmetry is near 1, Vzz's sign and axis say little.", "The remaining notes are on the crystal's structure and ground state.", "The magnetic order is undecided, since the lowest states are too close to rank with confidence.", "The gap depends on the order: in r²SCAN+U and on the same k-points, another state, with opposed spins and no net moment, has a gap that is 0.07 eV wider.", "The electrons with a U may settle in several states, and this is the lowest that a search found in this cell."]}, "run_times": {"this_property": ["r²SCAN+U single point with electric field gradients (17 atoms, 384 k-points, spin-polarised): 40 s on 16 vCPUs (Intel Xeon).", "r²SCAN+U single point (17 atoms, 384 k-points, spin-polarised): 83 s on 16 vCPUs (Intel Xeon).", "Together these used 33 vCPU-minutes."]}}